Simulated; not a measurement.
{"material": "amorphous Ta₀.₈Sc₀.₂O₁.₆₇N₀.₄₂ on Si", "family": "amorphous insulators on silicon, germanium and other cubic channels", "design": {"channel": "Si", "host": "Ta", "guest": "Sc", "share": 0.2, "nitrogen": 0.2}, "what": "one periodic stack of amorphous Ta₀.₈Sc₀.₂O₁.₆₇N₀.₄₂ and Si(001), with two interfaces", "formula": "Sc7Ta29N18O72Si88", "method": "A stack is periodic, with two abrupt interfaces on Si(001), and has no native oxide, interlayer, hydrogen or fixed charge. The insulator has just enough extra anions to take the electrons of the faces' cut bonds. The insulator was melted and quenched between the faces by the learned potential PET-MAD, with every mass set to 25 u, under restraints that keep the channel whole, its back bonds free of anions, the anions apart and the film unpolarised. Then r²SCAN relaxed it for up to about eight steps at one k-point, with the channel's inner planes held, and lined up the two sides by the potentials at their atoms. The insulator's edges are medians over 6 cells of the glass alone, which PET-MAD quenched and r²SCAN relaxed. They are from PBE0 with 1/ε∞ of exact exchange, in one snapshot of PET-MAD's zero-point and 300 K vibrations. The channel's edges are HSE06's at r²SCAN's lattice, with the valence edge raised as spin–orbit coupling raises r²SCAN's. The code is our DFT code, but for the channel's lattice and spin–orbit shift and the glass's ε∞, which are VASP's.", "check_against_measurements": {"summary": "This method failed its check, against internal photoemission from one group on 12 channels and photoemission from seven groups on silicon. Between channels, a change in the insulator's conduction edge over the channel's valence edge was 0.68 eV off (root mean square), where 0.5 was allowed and predicting no change gives 0.70. A change of insulator was 0.69 eV off for electrons, against 0.64, and 0.87 for holes, against 0.92. Without silica, both were about twice as far off as predicting no change. Against internal photoemission, the conduction edges of insulators other than silica lay 0.5 eV too low on silicon, on average, and 0.5 eV too high on germanium. Barriers for holes were 0.7 eV too high on average, and Al₂O₃'s and HfO₂'s on silicon 0.9 to 2.3 eV too high. Nine of the alloy channels weren't compared, SiGe among them. The channel's gap, which the barrier for electrons subtracts, is unchecked, as are the density, the permittivity and the bonds.", "properties": {}}, "caveats": ["The potential feels no long-range field, and it sets where the ions near the interface end up, and so the interface's dipole. Melting eight pairs again in r²SCAN moved their mean barriers by up to 0.7 eV, and the standard errors leave that out.", "A stack has a gap if r²SCAN gives it over 0.3 eV at its one k-point. The others are averaged in, and the mean is unsound if they are the majority.", "By our own rule, a cell is partly crystallised if its cations' strongest Bragg peak is over half a perfect crystal's. Glassy ones have 0.15 to 0.4 of it, and some lie between.", "The hybrid's gaps of these glasses can miss those of real films by about 2 eV either way. Silica's is 9.9 eV against a measured 8.9 (Afanas'ev and Stesmans, 2000)."], "against_photoemission": "This very pair wasn't compared. In the check's Ta₂O₅ on Si, the barrier for holes is 0.53 eV above one group's measured value. Nitrogen moves the valence edge, and this design may miss by another amount.", "this_stack": {"electron_barrier_ev": 0.741, "hole_barrier_ev": 2.38, "r2scan_gap_at_one_k_point_ev": 0.469}, "mean_of_all_stacks": {"electron_barrier_ev": 0.423, "hole_barrier_ev": 2.696, "percent_with_a_gap": 90.0}, "partly_crystallised": false, "strongest_bragg_peak_of_the_cations": 0.199, "mean_atom_of_the_channel_faces": {"bonds_to_insulator_anions": 1.938, "bonds_to_insulator_cations": 0.0, "bonds_along_the_face": 0.0, "share_with_under_four_bonds": 0.062}, "largest_force_left_ev_angstrom": 0.076, "quench_ps": 13.8, "structure_from_learned_potential": {"lattice_angstrom": [[10.88, 0.0, 0.0], [0.0, 10.88, 0.0], [0.0, 0.0, 31.451]], "sites_fractional": [["Si", 0.9793, 0.9628, 0.4368], ["Si", 0.2607, 0.2818, 0.4321], ["Si", 0.994, 0.4728, 0.4345], ["Si", 0.2699, 0.7787, 0.4303], ["Si", 0.4791, 0.9848, 0.434], ["Si", 0.7734, 0.275, 0.4298], ["Si", 0.4804, 0.4816, 0.4329], ["Si", 0.778, 0.7762, 0.424], ["Si", 0.1275, 0.3801, 0.3854], ["Si", 0.3708, 0.129, 0.3921], ["Si", 0.1216, 0.8758, 0.3882], ["Si", 0.3756, 0.6273, 0.3903], ["Si", 0.6232, 0.3761, 0.3891], ["Si", 0.8789, 0.1179, 0.3931], ["Si", 0.6214, 0.8789, 0.3893], ["Si", 0.8835, 0.6198, 0.3915], ["Si", 0.0004, 0.2453, 0.3468], ["Si", 0.2481, 0.0045, 0.3468], ["Si", 0.0008, 0.7487, 0.3458], ["Si", 0.2529, 0.506, 0.3449], ["Si", 0.4987, 0.2485, 0.3468], ["Si", 0.7523, 0.0025, 0.3469], ["Si", 0.5014, 0.7484, 0.3462], ["Si", 0.7503, 0.5025, 0.3468], ["Si", 0.125, 0.125, 0.3027], ["Si", 0.375, 0.375, 0.3027], ["Si", 0.125, 0.625, 0.3027], ["Si", 0.375, 0.875, 0.3027], ["Si", 0.625, 0.125, 0.3027], ["Si", 0.875, 0.375, 0.3027], ["Si", 0.625, 0.625, 0.3027], ["Si", 0.875, 0.875, 0.3027], ["Si", 0.0, 0.0, 0.2594], ["Si", 0.25, 0.25, 0.2594], ["Si", 0.0, 0.5, 0.2594], ["Si", 0.25, 0.75, 0.2594], ["Si", 0.5, 0.0, 0.2594], ["Si", 0.75, 0.25, 0.2594], ["Si", 0.5, 0.5, 0.2594], ["Si", 0.75, 0.75, 0.2594], ["Si", 0.125, 0.375, 0.2162], ["Si", 0.375, 0.125, 0.2162], ["Si", 0.125, 0.875, 0.2162], ["Si", 0.375, 0.625, 0.2162], ["Si", 0.625, 0.375, 0.2162], ["Si", 0.875, 0.125, 0.2162], ["Si", 0.625, 0.875, 0.2162], ["Si", 0.875, 0.625, 0.2162], ["Si", 0.0, 0.25, 0.173], ["Si", 0.25, 0.0, 0.173], ["Si", 0.0, 0.75, 0.173], ["Si", 0.25, 0.5, 0.173], ["Si", 0.5, 0.25, 0.173], ["Si", 0.75, 0.0, 0.173], ["Si", 0.5, 0.75, 0.173], ["Si", 0.75, 0.5, 0.173], ["Si", 0.125, 0.125, 0.1297], ["Si", 0.375, 0.375, 0.1297], ["Si", 0.125, 0.625, 0.1297], ["Si", 0.375, 0.875, 0.1297], ["Si", 0.625, 0.125, 0.1297], ["Si", 0.875, 0.375, 0.1297], ["Si", 0.625, 0.625, 0.1297], ["Si", 0.875, 0.875, 0.1297], ["Si", 0.9983, 0.0032, 0.0844], ["Si", 0.246, 0.2549, 0.084], ["Si", 0.9941, 0.5069, 0.0869], ["Si", 0.2469, 0.752, 0.0849], ["Si", 0.4943, 0.0098, 0.0871], ["Si", 0.7472, 0.2528, 0.0857], ["Si", 0.4957, 0.5031, 0.0847], ["Si", 0.7488, 0.7526, 0.0856], ["Si", 0.1149, 0.3847, 0.0431], ["Si", 0.3757, 0.1341, 0.0395], ["Si", 0.1234, 0.8799, 0.0399], ["Si", 0.3703, 0.6261, 0.0401], ["Si", 0.6222, 0.3799, 0.0414], ["Si", 0.8708, 0.1286, 0.0415], ["Si", 0.624, 0.8877, 0.0465], ["Si", 0.8753, 0.6323, 0.0408], ["Si", 0.9704, 0.2792, 0.0], ["Si", 0.2754, 0.9827, 0.9982], ["Si", 0.0157, 0.7407, 0.9942], ["Si", 0.218, 0.5248, 0.9975], ["Si", 0.528, 0.2345, 0.9957], ["Si", 0.7275, 0.0199, 0.9979], ["Si", 0.482, 0.7834, 0.0054], ["Si", 0.7659, 0.4867, 0.9995], ["Ta", 0.3197, 0.5871, 0.5914], ["O", 0.9767, 0.0317, 0.91], ["Ta", 0.5058, 0.4016, 0.9015], ["O", 0.0764, 0.9237, 0.7739], ["Ta", 0.1241, 0.3698, 0.5235], ["N", 0.5915, 0.1752, 0.7677], ["O", 0.2875, 0.2725, 0.5448], ["Sc", 0.4342, 0.7917, 0.6804], ["O", 0.5014, 0.9362, 0.7255], ["O", 0.901, 0.1153, 0.6302], ["O", 0.3837, 0.602, 0.8173], ["O", 0.773, 0.9621, 0.9534], ["O", 0.7296, 0.7753, 0.8952], ["Ta", 0.7376, 0.07, 0.8068], ["O", 0.49, 0.5393, 0.9357], ["Ta", 0.4994, 0.8447, 0.7792], ["Ta", 0.2684, 0.6425, 0.7651], ["O", 0.8813, 0.3377, 0.8779], ["Ta", 0.599, 0.6729, 0.9132], ["O", 0.7338, 0.5478, 0.9507], ["O", 0.1772, 0.2584, 0.4736], ["O", 0.234, 0.1255, 0.7784], ["O", 0.7595, 0.6261, 0.61], ["O", 0.0565, 0.0003, 0.4783], ["O", 0.573, 0.7462, 0.9667], ["O", 0.966, 0.9384, 0.5624], ["O", 0.4194, 0.7494, 0.5805], ["O", 0.0761, 0.4801, 0.8461], ["O", 0.6037, 0.452, 0.78], ["N", 0.4036, 0.723, 0.7399], ["O", 0.2579, 0.4483, 0.9549], ["O", 0.9848, 0.9348, 0.6905], ["Ta", 0.9255, 0.8687, 0.7455], ["O", 0.5773, 0.0813, 0.5757], ["Ta", 0.5306, 0.3027, 0.8002], ["O", 0.1262, 0.6405, 0.9853], ["N", 0.8677, 0.8584, 0.4587], ["O", 0.3763, 0.8783, 0.4431], ["Ta", 0.6435, 0.1272, 0.5137], ["O", 0.0707, 0.3172, 0.7787], ["Sc", 0.1052, 0.0402, 0.5352], ["N", 0.2867, 0.4525, 0.6346], ["O", 0.042, 0.5636, 0.6467], ["Ta", 0.7594, 0.7682, 0.6514], ["O", 0.5844, 0.738, 0.6466], ["O", 0.1368, 0.9451, 0.6178], ["N", 0.3482, 0.8737, 0.8126], ["O", 0.2278, 0.6231, 0.894], ["O", 0.1926, 0.722, 0.5756], ["O", 0.3728, 0.3775, 0.4493], ["Ta", 0.959, 0.2665, 0.5894], ["Ta", 0.289, 0.8757, 0.596], ["O", 0.9753, 0.8069, 0.8651], ["Ta", 0.7127, 0.1016, 0.6176], ["O", 0.0493, 0.2122, 0.9624], ["O", 0.6212, 0.7163, 0.795], ["N", 0.3011, 0.0044, 0.5539], ["Sc", 0.1248, 0.6477, 0.5175], ["Ta", 0.849, 0.8533, 0.524], ["N", 0.8612, 0.3753, 0.978], ["O", 0.3778, 0.8777, 0.986], ["N", 0.6297, 0.5241, 0.8695], ["O", 0.355, 0.4066, 0.8762], ["Ta", 0.2507, 0.2863, 0.6528], ["Sc", 0.5026, 0.1209, 0.7126], ["O", 0.2317, 0.0373, 0.9518], ["O", 0.5009, 0.2888, 0.9477], ["O", 0.3803, 0.9283, 0.6419], ["Ta", 0.3162, 0.7116, 0.8537], ["O", 0.9344, 0.7709, 0.6282], ["Ta", 0.1177, 0.1198, 0.9165], ["N", 0.028, 0.2077, 0.5399], ["Ta", 0.8638, 0.8911, 0.9057], ["Sc", 0.594, 0.6792, 0.5799], ["O", 0.7733, 0.0161, 0.5255], ["Ta", 0.9671, 0.9468, 0.6316], ["Ta", 0.6876, 0.5647, 0.814], ["O", 0.5711, 0.2773, 0.8572], ["O", 0.2048, 0.7335, 0.4729], ["O", 0.1436, 0.6713, 0.722], ["N", 0.5446, 0.0402, 0.4782], ["N", 0.761, 0.9303, 0.6286], ["O", 0.7252, 0.2375, 0.4766], ["O", 0.1408, 0.3723, 0.6962], ["N", 0.8186, 0.9878, 0.7632], ["O", 0.8083, 0.7678, 0.7077], ["N", 0.0023, 0.4296, 0.5713], ["Ta", 0.1772, 0.5483, 0.6786], ["O", 0.5913, 0.9653, 0.8079], ["O", 0.7057, 0.7744, 0.5392], ["Ta", 0.9403, 0.3606, 0.8184], ["O", 0.4823, 0.5273, 0.5725], ["O", 0.2765, 0.4816, 0.7428], ["O", 0.381, 0.1981, 0.6208], ["O", 0.8297, 0.2293, 0.8058], ["O", 0.5248, 0.5225, 0.4798], ["O", 0.4689, 0.7503, 0.8836], ["Ta", 0.1854, 0.4442, 0.8977], ["Ta", 0.2047, 0.9838, 0.8078], ["N", 0.0596, 0.4876, 0.4829], ["O", 0.7956, 0.9982, 0.8573], ["O", 0.5155, 0.2571, 0.5303], ["O", 0.9548, 0.7947, 0.9512], ["O", 0.1752, 0.0312, 0.8631], ["N", 0.1636, 0.7033, 0.8145], ["O", 0.294, 0.6788, 0.6515], ["O", 0.0402, 0.4715, 0.931], ["O", 0.9179, 0.7337, 0.7854], ["O", 0.888, 0.5967, 0.8814], ["Sc", 0.4275, 0.421, 0.5209], ["O", 0.6243, 0.1238, 0.9859], ["Ta", 0.8754, 0.4624, 0.9184], ["Ta", 0.3975, 0.1533, 0.565], ["Ta", 0.2319, 0.2987, 0.7517], ["O", 0.8784, 0.3777, 0.4376], ["O", 0.3619, 0.3189, 0.7924], ["O", 0.6244, 0.1481, 0.664], ["O", 0.9511, 0.7052, 0.5365], ["Sc", 0.9387, 0.6058, 0.5942], ["N", 0.3268, 0.2199, 0.7056], ["Ta", 0.9936, 0.6607, 0.8335], ["N", 0.8577, 0.5075, 0.8038], ["N", 0.2507, 0.5049, 0.541], ["O", 0.1514, 0.2712, 0.8875], ["O", 0.1099, 0.2306, 0.6245], ["O", 0.7762, 0.24, 0.5829]]}, "structure_after_r2scan": {"lattice_angstrom": [[10.88, 0.0, 0.0], [0.0, 10.88, 0.0], [0.0, 0.0, 31.451]], "sites_fractional": [["Si", 0.9822, 0.9531, 0.4382], ["Si", 0.2596, 0.2746, 0.4309], ["Si", 0.9944, 0.4651, 0.4348], ["Si", 0.2722, 0.7731, 0.432], ["Si", 0.4749, 0.9843, 0.4378], ["Si", 0.7761, 0.2687, 0.4297], ["Si", 0.4798, 0.4729, 0.4338], ["Si", 0.7792, 0.7717, 0.4205], ["Si", 0.1277, 0.3767, 0.3852], ["Si", 0.3706, 0.123, 0.3925], ["Si", 0.1246, 0.8703, 0.3893], ["Si", 0.3771, 0.6229, 0.3919], ["Si", 0.6233, 0.3696, 0.3899], ["Si", 0.8826, 0.1125, 0.3943], ["Si", 0.6174, 0.8798, 0.3911], ["Si", 0.8835, 0.6115, 0.3907], ["Si", 0.9995, 0.2431, 0.3467], ["Si", 0.2472, 0.0014, 0.3466], ["Si", 0.0001, 0.7479, 0.346], ["Si", 0.2526, 0.5053, 0.3452], ["Si", 0.4968, 0.2455, 0.3469], ["Si", 0.7526, 0.001, 0.3475], ["Si", 0.5003, 0.7473, 0.3468], ["Si", 0.7477, 0.4977, 0.3464], ["Si", 0.125, 0.125, 0.3027], ["Si", 0.375, 0.375, 0.3027], ["Si", 0.125, 0.625, 0.3027], ["Si", 0.375, 0.875, 0.3027], ["Si", 0.625, 0.125, 0.3027], ["Si", 0.875, 0.375, 0.3027], ["Si", 0.625, 0.625, 0.3027], ["Si", 0.875, 0.875, 0.3027], ["Si", 0.0, 0.0, 0.2594], ["Si", 0.25, 0.25, 0.2594], ["Si", 0.0, 0.5, 0.2594], ["Si", 0.25, 0.75, 0.2594], ["Si", 0.5, 0.0, 0.2594], ["Si", 0.75, 0.25, 0.2594], ["Si", 0.5, 0.5, 0.2594], ["Si", 0.75, 0.75, 0.2594], ["Si", 0.125, 0.375, 0.2162], ["Si", 0.375, 0.125, 0.2162], ["Si", 0.125, 0.875, 0.2162], ["Si", 0.375, 0.625, 0.2162], ["Si", 0.625, 0.375, 0.2162], ["Si", 0.875, 0.125, 0.2162], ["Si", 0.625, 0.875, 0.2162], ["Si", 0.875, 0.625, 0.2162], ["Si", 0.0, 0.25, 0.173], ["Si", 0.25, 0.0, 0.173], ["Si", 0.0, 0.75, 0.173], ["Si", 0.25, 0.5, 0.173], ["Si", 0.5, 0.25, 0.173], ["Si", 0.75, 0.0, 0.173], ["Si", 0.5, 0.75, 0.173], ["Si", 0.75, 0.5, 0.173], ["Si", 0.125, 0.125, 0.1297], ["Si", 0.375, 0.375, 0.1297], ["Si", 0.125, 0.625, 0.1297], ["Si", 0.375, 0.875, 0.1297], ["Si", 0.625, 0.125, 0.1297], ["Si", 0.875, 0.375, 0.1297], ["Si", 0.625, 0.625, 0.1297], ["Si", 0.875, 0.875, 0.1297], ["Si", 0.0006, 0.0007, 0.0852], ["Si", 0.2482, 0.2527, 0.0845], ["Si", 0.997, 0.5039, 0.0871], ["Si", 0.2488, 0.7502, 0.0855], ["Si", 0.4971, 0.0068, 0.0873], ["Si", 0.7488, 0.2506, 0.0856], ["Si", 0.4983, 0.5, 0.0853], ["Si", 0.7515, 0.7497, 0.0863], ["Si", 0.1183, 0.3806, 0.0433], ["Si", 0.3769, 0.1306, 0.04], ["Si", 0.1254, 0.8774, 0.0407], ["Si", 0.3731, 0.623, 0.0415], ["Si", 0.623, 0.3769, 0.0409], ["Si", 0.8737, 0.1238, 0.0421], ["Si", 0.6273, 0.8825, 0.0472], ["Si", 0.8775, 0.6291, 0.0413], ["Si", 0.9758, 0.272, 0.0011], ["Si", 0.2795, 0.9766, 0.9997], ["Si", 0.0201, 0.7362, 0.9963], ["Si", 0.222, 0.5224, 0.9993], ["Si", 0.5309, 0.226, 0.9969], ["Si", 0.7318, 0.0131, 0.9994], ["Si", 0.4856, 0.7773, 0.0067], ["Si", 0.7721, 0.4808, 0.0006], ["Ta", 0.3219, 0.5633, 0.5924], ["O", 0.98, 0.0248, 0.9122], ["Ta", 0.5171, 0.3849, 0.9019], ["O", 0.0854, 0.9089, 0.7724], ["Ta", 0.1272, 0.3512, 0.5219], ["N", 0.6057, 0.164, 0.7681], ["O", 0.3009, 0.2494, 0.5383], ["Sc", 0.4346, 0.7714, 0.6812], ["O", 0.5087, 0.9209, 0.7262], ["O", 0.9012, 0.0946, 0.6312], ["O", 0.3891, 0.5889, 0.8182], ["O", 0.7759, 0.9542, 0.9547], ["O", 0.7374, 0.7651, 0.8973], ["Ta", 0.7488, 0.0573, 0.8068], ["O", 0.5105, 0.5186, 0.9382], ["Ta", 0.5057, 0.8343, 0.7806], ["Ta", 0.2726, 0.6221, 0.7666], ["O", 0.8932, 0.3263, 0.8793], ["Ta", 0.6104, 0.6582, 0.9156], ["O", 0.7466, 0.5443, 0.9517], ["O", 0.1718, 0.246, 0.4712], ["O", 0.2475, 0.1068, 0.779], ["O", 0.7625, 0.6034, 0.6109], ["O", 0.0531, 0.9788, 0.4822], ["O", 0.5739, 0.7353, 0.9677], ["O", 0.9518, 0.9184, 0.5628], ["O", 0.4234, 0.7288, 0.5835], ["O", 0.0863, 0.4716, 0.8481], ["O", 0.6177, 0.4409, 0.7799], ["N", 0.3976, 0.7155, 0.742], ["O", 0.2678, 0.4483, 0.9567], ["O", 0.9953, 0.9135, 0.6895], ["Ta", 0.9343, 0.8517, 0.7456], ["O", 0.5806, 0.0579, 0.5769], ["Ta", 0.544, 0.2915, 0.8005], ["O", 0.1307, 0.6371, 0.9862], ["N", 0.8705, 0.8432, 0.4568], ["O", 0.375, 0.8748, 0.4468], ["Ta", 0.6503, 0.1198, 0.5152], ["O", 0.0865, 0.304, 0.7816], ["Sc", 0.1077, 0.0087, 0.5392], ["N", 0.2906, 0.4282, 0.6349], ["O", 0.0451, 0.5387, 0.6464], ["Ta", 0.7641, 0.7444, 0.6529], ["O", 0.5886, 0.7149, 0.6489], ["O", 0.1323, 0.9296, 0.6099], ["N", 0.3601, 0.8644, 0.817], ["O", 0.2329, 0.6166, 0.8948], ["O", 0.1966, 0.6991, 0.577], ["O", 0.3719, 0.3681, 0.45], ["Ta", 0.9628, 0.243, 0.5881], ["Ta", 0.2929, 0.8536, 0.5954], ["O", 0.9838, 0.7986, 0.8671], ["Ta", 0.7155, 0.0788, 0.6178], ["O", 0.0553, 0.2036, 0.9637], ["O", 0.6252, 0.7061, 0.7949], ["N", 0.3092, 0.9792, 0.5532], ["Sc", 0.1283, 0.6309, 0.5172], ["Ta", 0.8485, 0.833, 0.5219], ["N", 0.8662, 0.3685, 0.9797], ["O", 0.3823, 0.8726, 0.9875], ["N", 0.6384, 0.5122, 0.8691], ["O", 0.3652, 0.3986, 0.8781], ["Ta", 0.2551, 0.2626, 0.6525], ["Sc", 0.5126, 0.105, 0.7134], ["O", 0.2361, 0.0281, 0.9525], ["O", 0.5022, 0.2724, 0.948], ["O", 0.3691, 0.9057, 0.6445], ["Ta", 0.3257, 0.7021, 0.8547], ["O", 0.9373, 0.7486, 0.6295], ["Ta", 0.1229, 0.1113, 0.9175], ["N", 0.0457, 0.1839, 0.5417], ["Ta", 0.8698, 0.8828, 0.9076], ["Sc", 0.5978, 0.6572, 0.5808], ["O", 0.7657, 0.9911, 0.5209], ["Ta", 0.9671, 0.9257, 0.6312], ["Ta", 0.6971, 0.5551, 0.814], ["O", 0.5828, 0.2631, 0.8574], ["O", 0.2067, 0.7256, 0.4747], ["O", 0.1411, 0.6396, 0.7243], ["N", 0.5289, 0.0461, 0.4834], ["N", 0.7624, 0.9076, 0.6301], ["O", 0.7293, 0.2242, 0.4763], ["O", 0.1497, 0.3499, 0.6982], ["N", 0.8303, 0.9737, 0.7635], ["O", 0.8143, 0.7493, 0.7091], ["N", 0.9991, 0.4065, 0.57], ["Ta", 0.178, 0.5244, 0.6795], ["O", 0.6005, 0.9548, 0.8077], ["O", 0.7084, 0.7507, 0.5387], ["Ta", 0.9523, 0.348, 0.8201], ["O", 0.4838, 0.5075, 0.5741], ["O", 0.2915, 0.4615, 0.7439], ["O", 0.3743, 0.1722, 0.6176], ["O", 0.8427, 0.2163, 0.8069], ["O", 0.5252, 0.5099, 0.4812], ["O", 0.4775, 0.7299, 0.8858], ["Ta", 0.196, 0.4372, 0.8999], ["Ta", 0.211, 0.9671, 0.8085], ["N", 0.0645, 0.4751, 0.483], ["O", 0.8028, 0.9865, 0.8578], ["O", 0.5333, 0.2506, 0.5375], ["O", 0.9597, 0.7898, 0.9529], ["O", 0.1729, 0.0217, 0.8623], ["N", 0.1716, 0.695, 0.8153], ["O", 0.2966, 0.6508, 0.6536], ["O", 0.0497, 0.4586, 0.9337], ["O", 0.9229, 0.7228, 0.7877], ["O", 0.9007, 0.5885, 0.8842], ["Sc", 0.4327, 0.4006, 0.5212], ["O", 0.6295, 0.1174, 0.9879], ["Ta", 0.8862, 0.4517, 0.9197], ["Ta", 0.4052, 0.1309, 0.5616], ["Ta", 0.2452, 0.2803, 0.7526], ["O", 0.8761, 0.3747, 0.4406], ["O", 0.3748, 0.3024, 0.7934], ["O", 0.6318, 0.132, 0.6644], ["O", 0.9549, 0.6862, 0.5367], ["Sc", 0.9411, 0.5846, 0.5934], ["N", 0.3387, 0.2028, 0.7057], ["Ta", 0.0022, 0.6523, 0.8358], ["N", 0.868, 0.4953, 0.8064], ["N", 0.251, 0.4814, 0.5425], ["O", 0.1634, 0.2634, 0.8899], ["O", 0.1071, 0.2143, 0.6273], ["O", 0.781, 0.2056, 0.5779]]}, "definitions": "The barrier for holes is the channel's valence edge less the insulator's, and that for electrons is the insulator's conduction edge less the channel's. By our own rule, the glass's valence edge passes over one filled level for every 20 anions, which in oxides usually puts it 0.2 to 0.7 eV under the highest, and with nitrogen can put it further. Its conduction edge passes over up to as many empty levels that are spread over fewer than ten atoms.", "run_times": ["r²SCAN and HSE06 on the channel's crystal in our DFT code (8 atoms): 26 s on 16 vCPUs (Intel Xeon).", "melt, quench and vibrations of the glass with PET-MAD, 6 runs (96 atoms): 1,120 to 2,317 s each on 4 vCPUs (AMD EPYC, Intel Xeon).", "r²SCAN relaxation of the glass in our DFT code, 6 runs (96 atoms): 196 to 384 s each on 16 vCPUs (AMD EPYC, Intel Xeon).", "levels of the glass in our DFT code, once with HSE06 and twice with dielectric-dependent PBE0, 6 runs (96 atoms): 262 to 320 s each on 16 vCPUs (AMD EPYC, Intel Xeon).", "melt and quench of the insulator on the channel with PET-MAD, 10 runs (214 atoms): 662 to 1,153 s each on 16 vCPUs (AMD EPYC, Intel Xeon).", "r²SCAN relaxation of the stack in our DFT code, 10 runs (214 atoms): 136 to 565 s each on 16 vCPUs (AMD EPYC, Intel Xeon)."]}